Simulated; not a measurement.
{"material": "amorphous Ba₀.₆Ti₀.₄O₁.₄ on GaN", "family": "amorphous insulators on GaN and silicon carbide", "design": {"channel": "GaN", "host": "Ba", "guest": "Ti", "share": 0.4, "nitrogen": 0}, "what": "one periodic stack of amorphous Ba₀.₆Ti₀.₄O₁.₄ and GaN(0001), with two interfaces", "formula": "Ba25Ga120Ti17H18N120O68", "method": "Quenched from the melt with the learned potential PET-MAD, and partly relaxed in r²SCAN with the channel's inner planes held. The barriers use this stack's line-up, HSE06 edges for the channel, and dielectric-dependent PBE0 edges for the vibrating glass. The channel is two mirrored halves, whose backs are capped with hydrogen and face each other across a gap.", "check_against_measurements": {"summary": "Barriers for holes were compared with 18 photoemission values from three groups, mostly of simple oxides on GaN. A change of insulator within one group's values was 0.63 eV off, against 1.03 eV for predicting no change, but among the metal oxides alone it was hardly better than predicting no change. Barriers for electrons failed the same check (1.6 eV off, no better than no change), and oxynitrides, the interface's own dipole and the other properties are unchecked.", "properties": {"barrier for holes": {"bar": "missed, with an error in a change of 0.63 eV, where 0.5 was allowed and predicting no change gives 1.03", "least_change_taken_as_resolved": "0.65 eV"}}, "failed": {"barrier for electrons": "an error in a change of 1.63 eV, against a bar of 0.50 and 1.60 for predicting no change"}}, "known_limit": "Against 12 measured cases on GaN and SiC, ten of this method's conduction edges were within about 0.8 eV, as often high as low. MgO's was about 3 eV too low, and that of an oxide of Al and Ti 1.5 eV too high. So a change in the barrier for electrons between insulators was no better than predicting none.", "caveats": ["By our own rule, a cell is partly crystallised if its cations' strongest Bragg peak is over half a perfect crystal's. Glassy ones have 0.15 to 0.4 of it, and some lie between.", "The hybrid's gaps of these glasses can miss those of real films by about 2 eV either way. Silica's is 9.9 eV against a measured 8.9 (Afanas'ev and Stesmans, 2000), and MgO's barriers on GaN are 2.3 eV for holes and 0.1 for electrons, against a measured 1.2 and 2.8 (Supardan and colleagues, 2019)."], "quench_ps": 13.8, "partly_crystallised": false, "strongest_bragg_peak_of_the_cations": 0.243, "barriers_ev": {"electrons": 1.83, "holes": 0.639}, "r2scan_gap_at_one_k_point_ev": 1.527, "largest_force_left_ev_angstrom": 0.072, "structure_from_learned_potential": {"lattice_angstrom": [[9.567, 5.524, 0.0], [-9.567, 5.524, 0.0], [0.0, 0.0, 50.935]], "sites_fractional": [["Ga", 0.0047, 0.504, 0.5426], ["Ga", 0.1678, 0.8357, 0.5526], ["Ga", 0.0008, 0.004, 0.5499], ["Ga", 0.166, 0.3331, 0.5504], ["Ga", 0.3421, 0.6667, 0.5544], ["Ga", 0.3267, 0.1637, 0.5507], ["Ga", 0.4982, 0.4977, 0.5425], ["Ga", 0.673, 0.841, 0.55], ["Ga", 0.4991, 0.0039, 0.5517], ["Ga", 0.6626, 0.338, 0.5519], ["Ga", 0.8343, 0.6724, 0.5512], ["Ga", 0.8299, 0.1707, 0.5535], ["N", 0.1753, 0.6701, 0.5391], ["N", 0.3303, 0.9998, 0.5383], ["N", 0.1651, 0.1691, 0.5371], ["N", 0.3311, 0.4993, 0.5376], ["N", 0.5016, 0.8349, 0.539], ["N", 0.4949, 0.3291, 0.5369], ["N", 0.6664, 0.6671, 0.5378], ["N", 0.8366, 0.0102, 0.5378], ["N", 0.6673, 0.174, 0.5389], ["N", 0.8361, 0.5052, 0.5386], ["N", 0.001, 0.8349, 0.5382], ["N", 0.9992, 0.3338, 0.5383], ["Ga", 0.1711, 0.6705, 0.4997], ["Ga", 0.3332, 0.9999, 0.5002], ["Ga", 0.1667, 0.1666, 0.4995], ["Ga", 0.3307, 0.5003, 0.4991], ["Ga", 0.5, 0.8338, 0.5007], ["Ga", 0.499, 0.3301, 0.4987], ["Ga", 0.6687, 0.669, 0.4989], ["Ga", 0.8343, 0.0022, 0.4999], ["Ga", 0.667, 0.167, 0.5007], ["Ga", 0.8312, 0.5003, 0.4993], ["Ga", 0.0011, 0.8341, 0.5001], ["Ga", 0.999, 0.3301, 0.4993], ["N", 0.0, 0.5, 0.4873], ["N", 0.1667, 0.8333, 0.4873], ["N", 0.0, 0.0, 0.4873], ["N", 0.1667, 0.3333, 0.4873], ["N", 0.3333, 0.6667, 0.4873], ["N", 0.3333, 0.1667, 0.4873], ["N", 0.5, 0.5, 0.4873], ["N", 0.6667, 0.8333, 0.4873], ["N", 0.5, 0.0, 0.4873], ["N", 0.6667, 0.3333, 0.4873], ["N", 0.8333, 0.6667, 0.4873], ["N", 0.8333, 0.1667, 0.4873], ["Ga", 0.0, 0.5, 0.4489], ["Ga", 0.1667, 0.8333, 0.4489], ["Ga", 0.0, 0.0, 0.4489], ["Ga", 0.1667, 0.3333, 0.4489], ["Ga", 0.3333, 0.6667, 0.4489], ["Ga", 0.3333, 0.1667, 0.4489], ["Ga", 0.5, 0.5, 0.4489], ["Ga", 0.6667, 0.8333, 0.4489], ["Ga", 0.5, 0.0, 0.4489], ["Ga", 0.6667, 0.3333, 0.4489], ["Ga", 0.8333, 0.6667, 0.4489], ["Ga", 0.8333, 0.1667, 0.4489], ["N", 0.1667, 0.6667, 0.4363], ["N", 0.3333, 1.0, 0.4363], ["N", 0.1667, 0.1667, 0.4363], ["N", 0.3333, 0.5, 0.4363], ["N", 0.5, 0.8333, 0.4363], ["N", 0.5, 0.3333, 0.4363], ["N", 0.6667, 0.6667, 0.4363], ["N", 0.8333, 1.0, 0.4363], ["N", 0.6667, 0.1667, 0.4363], ["N", 0.8333, 0.5, 0.4363], ["N", 0.0, 0.8333, 0.4363], ["N", 1.0, 0.3333, 0.4363], ["Ga", 0.1667, 0.6667, 0.3979], ["Ga", 0.3333, 1.0, 0.3979], ["Ga", 0.1667, 0.1667, 0.3979], ["Ga", 0.3333, 0.5, 0.3979], ["Ga", 0.5, 0.8333, 0.3979], ["Ga", 0.5, 0.3333, 0.3979], ["Ga", 0.6667, 0.6667, 0.3979], ["Ga", 0.8333, 1.0, 0.3979], ["Ga", 0.6667, 0.1667, 0.3979], ["Ga", 0.8333, 0.5, 0.3979], ["Ga", 0.0, 0.8333, 0.3979], ["Ga", 1.0, 0.3333, 0.3979], ["N", 0.0, 0.5, 0.3853], ["N", 0.1667, 0.8333, 0.3853], ["N", 0.0, 0.0, 0.3853], ["N", 0.1667, 0.3333, 0.3853], ["N", 0.3333, 0.6667, 0.3853], ["N", 0.3333, 0.1667, 0.3853], ["N", 0.5, 0.5, 0.3853], ["N", 0.6667, 0.8333, 0.3853], ["N", 0.5, 0.0, 0.3853], ["N", 0.6667, 0.3333, 0.3853], ["N", 0.8333, 0.6667, 0.3853], ["N", 0.8333, 0.1667, 0.3853], ["Ga", 0.0, 0.5, 0.3469], ["Ga", 0.1667, 0.8333, 0.3469], ["Ga", 0.0, 0.0, 0.3469], ["Ga", 0.1667, 0.3333, 0.3469], ["Ga", 0.3333, 0.6667, 0.3469], ["Ga", 0.3333, 0.1667, 0.3469], ["Ga", 0.5, 0.5, 0.3469], ["Ga", 0.6667, 0.8333, 0.3469], ["Ga", 0.5, 0.0, 0.3469], ["Ga", 0.6667, 0.3333, 0.3469], ["Ga", 0.8333, 0.6667, 0.3469], ["Ga", 0.8333, 0.1667, 0.3469], ["N", 0.1667, 0.6667, 0.3343], ["N", 0.3333, 1.0, 0.3343], ["N", 0.1667, 0.1667, 0.3343], ["N", 0.3333, 0.5, 0.3343], ["N", 0.5, 0.8333, 0.3343], ["N", 0.5, 0.3333, 0.3343], ["N", 0.6667, 0.6667, 0.3343], ["N", 0.8333, 1.0, 0.3343], ["N", 0.6667, 0.1667, 0.3343], ["N", 0.8333, 0.5, 0.3343], ["N", 0.0, 0.8333, 0.3343], ["N", 1.0, 0.3333, 0.3343], ["H", 0.3333, 1.0, 0.3143], ["H", 0.1667, 0.1667, 0.3143], ["H", 0.3333, 0.5, 0.3143], ["H", 0.5, 0.8333, 0.3143], ["H", 0.6667, 0.6667, 0.3143], ["H", 0.6667, 0.1667, 0.3143], ["H", 0.8333, 0.5, 0.3143], ["H", 0.0, 0.8333, 0.3143], ["H", 1.0, 0.3333, 0.3143], ["Ga", 0.0049, 0.5006, 0.0063], ["Ga", 0.1649, 0.8342, 0.9988], ["Ga", 0.9973, 0.9967, 0.9993], ["Ga", 0.1885, 0.3347, 0.0029], ["Ga", 0.326, 0.6562, 0.9995], ["Ga", 0.3306, 0.1802, 0.0022], ["Ga", 0.4854, 0.4808, 0.0011], ["Ga", 0.6591, 0.8257, 0.9991], ["Ga", 0.4984, 0.9993, 0.9977], ["Ga", 0.672, 0.3342, 0.9975], ["Ga", 0.8312, 0.6684, 0.9984], ["Ga", 0.8297, 0.1606, 0.9961], ["N", 0.1678, 0.6706, 0.0132], ["N", 0.3312, 0.0058, 0.0108], ["N", 0.1572, 0.1584, 0.015], ["N", 0.3375, 0.5037, 0.0157], ["N", 0.493, 0.829, 0.0116], ["N", 0.5084, 0.3304, 0.014], ["N", 0.6577, 0.6555, 0.0113], ["N", 0.8291, 0.9958, 0.0111], ["N", 0.6699, 0.1665, 0.0111], ["N", 0.8372, 0.5024, 0.0119], ["N", 0.9977, 0.8316, 0.0126], ["N", 0.007, 0.3305, 0.0097], ["Ga", 0.1689, 0.6693, 0.0516], ["Ga", 0.3337, 0.0008, 0.05], ["Ga", 0.1651, 0.1644, 0.0524], ["Ga", 0.3347, 0.5015, 0.0527], ["Ga", 0.4994, 0.8331, 0.0501], ["Ga", 0.5018, 0.3333, 0.0516], ["Ga", 0.6654, 0.6653, 0.0502], ["Ga", 0.8329, 0.9996, 0.0499], ["Ga", 0.6669, 0.1666, 0.0496], ["Ga", 0.8315, 0.5004, 0.051], ["Ga", 0.0, 0.8333, 0.0505], ["Ga", 1.0, 0.3303, 0.0508], ["N", 0.0, 0.5, 0.0636], ["N", 0.1667, 0.8333, 0.0636], ["N", 0.0, 0.0, 0.0636], ["N", 0.1667, 0.3333, 0.0636], ["N", 0.3333, 0.6667, 0.0636], ["N", 0.3333, 0.1667, 0.0636], ["N", 0.5, 0.5, 0.0636], ["N", 0.6667, 0.8333, 0.0636], ["N", 0.5, 0.0, 0.0636], ["N", 0.6667, 0.3333, 0.0636], ["N", 0.8333, 0.6667, 0.0636], ["N", 0.8333, 0.1667, 0.0636], ["Ga", 0.0, 0.5, 0.102], ["Ga", 0.1667, 0.8333, 0.102], ["Ga", 0.0, 0.0, 0.102], ["Ga", 0.1667, 0.3333, 0.102], ["Ga", 0.3333, 0.6667, 0.102], ["Ga", 0.3333, 0.1667, 0.102], ["Ga", 0.5, 0.5, 0.102], ["Ga", 0.6667, 0.8333, 0.102], ["Ga", 0.5, 0.0, 0.102], ["Ga", 0.6667, 0.3333, 0.102], ["Ga", 0.8333, 0.6667, 0.102], ["Ga", 0.8333, 0.1667, 0.102], ["N", 0.1667, 0.6667, 0.1145], ["N", 0.3333, 1.0, 0.1145], ["N", 0.1667, 0.1667, 0.1145], ["N", 0.3333, 0.5, 0.1145], ["N", 0.5, 0.8333, 0.1145], ["N", 0.5, 0.3333, 0.1145], ["N", 0.6667, 0.6667, 0.1145], ["N", 0.8333, 1.0, 0.1145], ["N", 0.6667, 0.1667, 0.1145], ["N", 0.8333, 0.5, 0.1145], ["N", 0.0, 0.8333, 0.1145], ["N", 1.0, 0.3333, 0.1145], ["Ga", 0.1667, 0.6667, 0.153], ["Ga", 0.3333, 1.0, 0.153], ["Ga", 0.1667, 0.1667, 0.153], ["Ga", 0.3333, 0.5, 0.153], ["Ga", 0.5, 0.8333, 0.153], ["Ga", 0.5, 0.3333, 0.153], ["Ga", 0.6667, 0.6667, 0.153], ["Ga", 0.8333, 1.0, 0.153], ["Ga", 0.6667, 0.1667, 0.153], ["Ga", 0.8333, 0.5, 0.153], ["Ga", 0.0, 0.8333, 0.153], ["Ga", 1.0, 0.3333, 0.153], ["N", 0.0, 0.5, 0.1655], ["N", 0.1667, 0.8333, 0.1655], ["N", 0.0, 0.0, 0.1655], ["N", 0.1667, 0.3333, 0.1655], ["N", 0.3333, 0.6667, 0.1655], ["N", 0.3333, 0.1667, 0.1655], ["N", 0.5, 0.5, 0.1655], ["N", 0.6667, 0.8333, 0.1655], ["N", 0.5, 0.0, 0.1655], ["N", 0.6667, 0.3333, 0.1655], ["N", 0.8333, 0.6667, 0.1655], ["N", 0.8333, 0.1667, 0.1655], ["Ga", 0.0, 0.5, 0.204], ["Ga", 0.1667, 0.8333, 0.204], ["Ga", 0.0, 0.0, 0.204], ["Ga", 0.1667, 0.3333, 0.204], ["Ga", 0.3333, 0.6667, 0.204], ["Ga", 0.3333, 0.1667, 0.204], ["Ga", 0.5, 0.5, 0.204], ["Ga", 0.6667, 0.8333, 0.204], ["Ga", 0.5, 0.0, 0.204], ["Ga", 0.6667, 0.3333, 0.204], ["Ga", 0.8333, 0.6667, 0.204], ["Ga", 0.8333, 0.1667, 0.204], ["N", 0.1667, 0.6667, 0.2165], ["N", 0.3333, 1.0, 0.2165], ["N", 0.1667, 0.1667, 0.2165], ["N", 0.3333, 0.5, 0.2165], ["N", 0.5, 0.8333, 0.2165], ["N", 0.5, 0.3333, 0.2165], ["N", 0.6667, 0.6667, 0.2165], ["N", 0.8333, 1.0, 0.2165], ["N", 0.6667, 0.1667, 0.2165], ["N", 0.8333, 0.5, 0.2165], ["N", 0.0, 0.8333, 0.2165], ["N", 1.0, 0.3333, 0.2165], ["H", 0.3333, 1.0, 0.2366], ["H", 0.1667, 0.1667, 0.2366], ["H", 0.3333, 0.5, 0.2366], ["H", 0.5, 0.8333, 0.2366], ["H", 0.6667, 0.6667, 0.2366], ["H", 0.6667, 0.1667, 0.2366], ["H", 0.8333, 0.5, 0.2366], ["H", 0.0, 0.8333, 0.2366], ["H", 1.0, 0.3333, 0.2366], ["O", 0.0921, 0.5592, 0.7303], ["O", 0.0482, 0.5125, 0.7976], ["Ba", 0.949, 0.0396, 0.7897], ["Ba", 0.5159, 0.1944, 0.6165], ["O", 0.6588, 0.7377, 0.7016], ["Ba", 0.8342, 0.6008, 0.8448], ["O", 0.844, 0.7096, 0.9635], ["Ti", 0.8572, 0.3822, 0.7914], ["O", 0.9585, 0.8159, 0.8098], ["O", 0.5743, 0.538, 0.8325], ["Ti", 0.8781, 0.1875, 0.6239], ["Ti", 0.4909, 0.621, 0.6891], ["O", 0.3376, 0.8169, 0.7503], ["O", 0.833, 0.2032, 0.5891], ["O", 0.4991, 0.069, 0.8438], ["O", 0.6331, 0.6324, 0.9224], ["O", 0.7241, 0.076, 0.6437], ["O", 0.1566, 0.8053, 0.5878], ["O", 0.7425, 0.7943, 0.6314], ["Ba", 0.4719, 0.2483, 0.8121], ["O", 0.1265, 0.6849, 0.6381], ["O", 0.2135, 0.0265, 0.921], ["O", 0.897, 0.2059, 0.9057], ["O", 0.5409, 0.2342, 0.6718], ["O", 0.3478, 0.6784, 0.8836], ["Ba", 0.4879, 0.9745, 0.6759], ["O", 0.2275, 0.3818, 0.8954], ["Ba", 0.8353, 0.9399, 0.6714], ["Ba", 0.7024, 0.6384, 0.7493], ["Ti", 0.1557, 0.4784, 0.8211], ["O", 0.3443, 0.6018, 0.8122], ["O", 0.9384, 0.8166, 0.919], ["O", 0.4973, 0.0135, 0.5864], ["Ba", 0.4753, 0.9005, 0.8069], ["O", 0.0799, 0.1548, 0.7399], ["O", 0.0168, 0.0108, 0.586], ["O", 0.4873, 0.0952, 0.7747], ["Ba", 0.2238, 0.5128, 0.6311], ["Ba", 0.8001, 0.3063, 0.7291], ["O", 0.6065, 0.0759, 0.9105], ["O", 0.718, 0.4881, 0.644], ["Ti", 0.4179, 0.0134, 0.7445], ["Ti", 0.0881, 0.0036, 0.7299], ["O", 0.5567, 0.0737, 0.7212], ["Ba", 0.0763, 0.7272, 0.7729], ["Ba", 0.1108, 0.3455, 0.9424], ["O", 0.002, 0.1229, 0.6294], ["O", 0.1136, 0.9307, 0.8598], ["Ba", 0.734, 0.2384, 0.8682], ["Ti", 0.1835, 0.5159, 0.8863], ["Ba", 0.0291, 0.0528, 0.8915], ["Ti", 0.7589, 0.7794, 0.9389], ["Ti", 0.6372, 0.4205, 0.6755], ["Ti", 0.7619, 0.0884, 0.9267], ["Ba", 0.8467, 0.5301, 0.9273], ["Ba", 0.5669, 0.546, 0.6137], ["Ba", 0.0074, 0.6999, 0.6829], ["O", 0.3052, 0.1715, 0.5861], ["Ti", 0.1691, 0.192, 0.6051], ["O", 0.4869, 0.4556, 0.6795], ["Ba", 0.5439, 0.86, 0.614], ["O", 0.0069, 0.8532, 0.6307], ["O", 0.766, 0.4893, 0.7012], ["O", 0.3302, 0.3264, 0.9776], ["Ti", 0.2667, 0.6839, 0.7228], ["O", 0.1532, 0.8191, 0.9627], ["O", 0.7025, 0.44, 0.8833], ["O", 0.7718, 0.9324, 0.9178], ["O", 0.8428, 0.1719, 0.9599], ["O", 0.3682, 0.6376, 0.5884], ["O", 0.2605, 0.7757, 0.6952], ["Ba", 0.2798, 0.1721, 0.674], ["O", 0.8153, 0.4751, 0.7666], ["O", 0.4726, 0.4777, 0.778], ["O", 0.1935, 0.0875, 0.807], ["O", 0.0511, 0.9638, 0.6949], ["O", 0.2712, 0.0369, 0.7324], ["O", 0.8492, 0.2355, 0.7749], ["O", 0.0873, 0.5313, 0.9126], ["O", 0.676, 0.3634, 0.9628], ["O", 0.7211, 0.8548, 0.5843], ["O", 0.8339, 0.6923, 0.5873], ["Ti", 0.8707, 0.8525, 0.6054], ["O", 0.637, 0.7645, 0.7919], ["Ba", 0.3289, 0.9124, 0.8762], ["Ba", 0.4285, 0.7725, 0.9367], ["O", 0.9589, 0.3598, 0.6362], ["O", 0.3086, 0.9874, 0.6412], ["O", 0.271, 0.5798, 0.967], ["O", 0.1549, 0.3237, 0.5867], ["O", 0.1213, 0.3166, 0.8095], ["Ba", 0.4751, 0.1762, 0.938], ["Ba", 0.2183, 0.3954, 0.7608], ["Ba", 0.4981, 0.5057, 0.8833], ["O", 0.0375, 0.0205, 0.9636], ["O", 0.3607, 0.584, 0.7161], ["O", 0.96, 0.8567, 0.7483], ["O", 0.6517, 0.3956, 0.5846], ["O", 0.4557, 0.6896, 0.6599], ["Ba", 0.8986, 0.5147, 0.609], ["O", 0.4911, 0.9939, 0.9625], ["Ti", 0.0804, 0.9079, 0.9436], ["O", 0.6521, 0.8132, 0.9634], ["Ti", 0.1303, 0.9247, 0.8244], ["Ti", 0.1647, 0.8468, 0.623], ["Ti", 0.5121, 0.5983, 0.8052], ["O", 0.2257, 0.8348, 0.8161], ["O", 0.758, 0.361, 0.8207], ["O", 0.2951, 0.2974, 0.6303], ["O", 0.0849, 0.4748, 0.8538]]}, "structure_after_r2scan": {"lattice_angstrom": [[9.567, 5.524, 0.0], [-9.567, 5.524, 0.0], [0.0, 0.0, 50.935]], "sites_fractional": [["Ga", 0.0048, 0.5033, 0.5429], ["Ga", 0.1671, 0.8332, 0.5527], ["Ga", 0.0017, 0.0018, 0.5502], ["Ga", 0.1651, 0.3311, 0.5507], ["Ga", 0.3419, 0.6643, 0.5544], ["Ga", 0.3281, 0.164, 0.5516], ["Ga", 0.4982, 0.498, 0.5434], ["Ga", 0.6747, 0.8415, 0.5507], ["Ga", 0.4983, 0.0008, 0.5521], ["Ga", 0.6629, 0.3361, 0.5526], ["Ga", 0.8344, 0.6714, 0.5517], ["Ga", 0.8296, 0.1703, 0.5532], ["N", 0.1757, 0.669, 0.539], ["N", 0.33, 0.999, 0.5387], ["N", 0.1663, 0.168, 0.5374], ["N", 0.3302, 0.4969, 0.5376], ["N", 0.5025, 0.8332, 0.5391], ["N", 0.4962, 0.3297, 0.5375], ["N", 0.6669, 0.6674, 0.5381], ["N", 0.8383, 0.0101, 0.538], ["N", 0.6657, 0.1716, 0.539], ["N", 0.8354, 0.5038, 0.5389], ["N", 0.0006, 0.8327, 0.5382], ["N", 0.9993, 0.333, 0.5382], ["Ga", 0.1711, 0.6704, 0.4999], ["Ga", 0.3331, 1.0, 0.5006], ["Ga", 0.1669, 0.1665, 0.4998], ["Ga", 0.3308, 0.4999, 0.4993], ["Ga", 0.5003, 0.8336, 0.5009], ["Ga", 0.4989, 0.3302, 0.4992], ["Ga", 0.6686, 0.669, 0.4993], ["Ga", 0.8346, 0.0023, 0.5001], ["Ga", 0.6664, 0.1667, 0.5008], ["Ga", 0.8311, 0.5003, 0.4996], ["Ga", 0.001, 0.8338, 0.5003], ["Ga", 0.9992, 0.3301, 0.4994], ["N", 0.0, 0.5, 0.4873], ["N", 0.1667, 0.8333, 0.4873], ["N", 0.0, 0.0, 0.4873], ["N", 0.1667, 0.3333, 0.4873], ["N", 0.3333, 0.6667, 0.4873], ["N", 0.3333, 0.1667, 0.4873], ["N", 0.5, 0.5, 0.4873], ["N", 0.6667, 0.8333, 0.4873], ["N", 0.5, 0.0, 0.4873], ["N", 0.6667, 0.3333, 0.4873], ["N", 0.8333, 0.6667, 0.4873], ["N", 0.8333, 0.1667, 0.4873], ["Ga", 0.0, 0.5, 0.4489], ["Ga", 0.1667, 0.8333, 0.4489], ["Ga", 0.0, 0.0, 0.4489], ["Ga", 0.1667, 0.3333, 0.4489], ["Ga", 0.3333, 0.6667, 0.4489], ["Ga", 0.3333, 0.1667, 0.4489], ["Ga", 0.5, 0.5, 0.4489], ["Ga", 0.6667, 0.8333, 0.4489], ["Ga", 0.5, 0.0, 0.4489], ["Ga", 0.6667, 0.3333, 0.4489], ["Ga", 0.8333, 0.6667, 0.4489], ["Ga", 0.8333, 0.1667, 0.4489], ["N", 0.1667, 0.6667, 0.4363], ["N", 0.3333, 1.0, 0.4363], ["N", 0.1667, 0.1667, 0.4363], ["N", 0.3333, 0.5, 0.4363], ["N", 0.5, 0.8333, 0.4363], ["N", 0.5, 0.3333, 0.4363], ["N", 0.6667, 0.6667, 0.4363], ["N", 0.8333, 1.0, 0.4363], ["N", 0.6667, 0.1667, 0.4363], ["N", 0.8333, 0.5, 0.4363], ["N", 0.0, 0.8333, 0.4363], ["N", 1.0, 0.3333, 0.4363], ["Ga", 0.1667, 0.6667, 0.3979], ["Ga", 0.3333, 1.0, 0.3979], ["Ga", 0.1667, 0.1667, 0.3979], ["Ga", 0.3333, 0.5, 0.3979], ["Ga", 0.5, 0.8333, 0.3979], ["Ga", 0.5, 0.3333, 0.3979], ["Ga", 0.6667, 0.6667, 0.3979], ["Ga", 0.8333, 1.0, 0.3979], ["Ga", 0.6667, 0.1667, 0.3979], ["Ga", 0.8333, 0.5, 0.3979], ["Ga", 0.0, 0.8333, 0.3979], ["Ga", 1.0, 0.3333, 0.3979], ["N", 0.0, 0.5, 0.3853], ["N", 0.1667, 0.8333, 0.3853], ["N", 0.0, 0.0, 0.3853], ["N", 0.1667, 0.3333, 0.3853], ["N", 0.3333, 0.6667, 0.3853], ["N", 0.3333, 0.1667, 0.3853], ["N", 0.5, 0.5, 0.3853], ["N", 0.6667, 0.8333, 0.3853], ["N", 0.5, 0.0, 0.3853], ["N", 0.6667, 0.3333, 0.3853], ["N", 0.8333, 0.6667, 0.3853], ["N", 0.8333, 0.1667, 0.3853], ["Ga", 0.0, 0.5, 0.3469], ["Ga", 0.1667, 0.8333, 0.3469], ["Ga", 0.0, 0.0, 0.3469], ["Ga", 0.1667, 0.3333, 0.3469], ["Ga", 0.3333, 0.6667, 0.3469], ["Ga", 0.3333, 0.1667, 0.3469], ["Ga", 0.5, 0.5, 0.3469], ["Ga", 0.6667, 0.8333, 0.3469], ["Ga", 0.5, 0.0, 0.3469], ["Ga", 0.6667, 0.3333, 0.3469], ["Ga", 0.8333, 0.6667, 0.3469], ["Ga", 0.8333, 0.1667, 0.3469], ["N", 0.1667, 0.6667, 0.3343], ["N", 0.3333, 1.0, 0.3343], ["N", 0.1667, 0.1667, 0.3343], ["N", 0.3333, 0.5, 0.3343], ["N", 0.5, 0.8333, 0.3343], ["N", 0.5, 0.3333, 0.3343], ["N", 0.6667, 0.6667, 0.3343], ["N", 0.8333, 1.0, 0.3343], ["N", 0.6667, 0.1667, 0.3343], ["N", 0.8333, 0.5, 0.3343], ["N", 0.0, 0.8333, 0.3343], ["N", 1.0, 0.3333, 0.3343], ["H", 0.3333, 1.0, 0.3143], ["H", 0.1667, 0.1667, 0.3143], ["H", 0.3333, 0.5, 0.3143], ["H", 0.5, 0.8333, 0.3143], ["H", 0.6667, 0.6667, 0.3143], ["H", 0.6667, 0.1667, 0.3143], ["H", 0.8333, 0.5, 0.3143], ["H", 0.0, 0.8333, 0.3143], ["H", 1.0, 0.3333, 0.3143], ["Ga", 0.0057, 0.5023, 0.0057], ["Ga", 0.1647, 0.8342, 0.9989], ["Ga", 0.9993, 0.9971, 0.9992], ["Ga", 0.1883, 0.3354, 0.0031], ["Ga", 0.3271, 0.6579, 0.9996], ["Ga", 0.3308, 0.1809, 0.002], ["Ga", 0.4853, 0.4818, 0.0007], ["Ga", 0.6591, 0.826, 0.999], ["Ga", 0.4974, 0.9997, 0.998], ["Ga", 0.6713, 0.334, 0.9976], ["Ga", 0.8304, 0.6683, 0.9989], ["Ga", 0.8297, 0.1605, 0.9965], ["N", 0.1684, 0.6715, 0.0133], ["N", 0.3303, 0.0062, 0.011], ["N", 0.1579, 0.1593, 0.0151], ["N", 0.3378, 0.5044, 0.0158], ["N", 0.4942, 0.8302, 0.0118], ["N", 0.5081, 0.3312, 0.014], ["N", 0.6575, 0.6564, 0.0116], ["N", 0.8303, 0.9957, 0.011], ["N", 0.6698, 0.1664, 0.0113], ["N", 0.8373, 0.5023, 0.0119], ["N", 0.998, 0.8318, 0.0127], ["N", 0.0069, 0.3315, 0.0098], ["Ga", 0.1688, 0.6694, 0.0515], ["Ga", 0.3333, 0.001, 0.0499], ["Ga", 0.1651, 0.1645, 0.0523], ["Ga", 0.3349, 0.5017, 0.0526], ["Ga", 0.4995, 0.8332, 0.05], ["Ga", 0.5017, 0.3335, 0.0515], ["Ga", 0.6649, 0.6652, 0.0501], ["Ga", 0.833, 0.9994, 0.0498], ["Ga", 0.6667, 0.1665, 0.0496], ["Ga", 0.8317, 0.5005, 0.0508], ["Ga", 0.0001, 0.8334, 0.0505], ["Ga", 0.0, 0.3306, 0.0506], ["N", 0.0, 0.5, 0.0636], ["N", 0.1667, 0.8333, 0.0636], ["N", 0.0, 0.0, 0.0636], ["N", 0.1667, 0.3333, 0.0636], ["N", 0.3333, 0.6667, 0.0636], ["N", 0.3333, 0.1667, 0.0636], ["N", 0.5, 0.5, 0.0636], ["N", 0.6667, 0.8333, 0.0636], ["N", 0.5, 0.0, 0.0636], ["N", 0.6667, 0.3333, 0.0636], ["N", 0.8333, 0.6667, 0.0636], ["N", 0.8333, 0.1667, 0.0636], ["Ga", 0.0, 0.5, 0.102], ["Ga", 0.1667, 0.8333, 0.102], ["Ga", 0.0, 0.0, 0.102], ["Ga", 0.1667, 0.3333, 0.102], ["Ga", 0.3333, 0.6667, 0.102], ["Ga", 0.3333, 0.1667, 0.102], ["Ga", 0.5, 0.5, 0.102], ["Ga", 0.6667, 0.8333, 0.102], ["Ga", 0.5, 0.0, 0.102], ["Ga", 0.6667, 0.3333, 0.102], ["Ga", 0.8333, 0.6667, 0.102], ["Ga", 0.8333, 0.1667, 0.102], ["N", 0.1667, 0.6667, 0.1145], ["N", 0.3333, 1.0, 0.1145], ["N", 0.1667, 0.1667, 0.1145], ["N", 0.3333, 0.5, 0.1145], ["N", 0.5, 0.8333, 0.1145], ["N", 0.5, 0.3333, 0.1145], ["N", 0.6667, 0.6667, 0.1145], ["N", 0.8333, 1.0, 0.1145], ["N", 0.6667, 0.1667, 0.1145], ["N", 0.8333, 0.5, 0.1145], ["N", 0.0, 0.8333, 0.1145], ["N", 1.0, 0.3333, 0.1145], ["Ga", 0.1667, 0.6667, 0.153], ["Ga", 0.3333, 1.0, 0.153], ["Ga", 0.1667, 0.1667, 0.153], ["Ga", 0.3333, 0.5, 0.153], ["Ga", 0.5, 0.8333, 0.153], ["Ga", 0.5, 0.3333, 0.153], ["Ga", 0.6667, 0.6667, 0.153], ["Ga", 0.8333, 1.0, 0.153], ["Ga", 0.6667, 0.1667, 0.153], ["Ga", 0.8333, 0.5, 0.153], ["Ga", 0.0, 0.8333, 0.153], ["Ga", 1.0, 0.3333, 0.153], ["N", 0.0, 0.5, 0.1655], ["N", 0.1667, 0.8333, 0.1655], ["N", 0.0, 0.0, 0.1655], ["N", 0.1667, 0.3333, 0.1655], ["N", 0.3333, 0.6667, 0.1655], ["N", 0.3333, 0.1667, 0.1655], ["N", 0.5, 0.5, 0.1655], ["N", 0.6667, 0.8333, 0.1655], ["N", 0.5, 0.0, 0.1655], ["N", 0.6667, 0.3333, 0.1655], ["N", 0.8333, 0.6667, 0.1655], ["N", 0.8333, 0.1667, 0.1655], ["Ga", 0.0, 0.5, 0.204], ["Ga", 0.1667, 0.8333, 0.204], ["Ga", 0.0, 0.0, 0.204], ["Ga", 0.1667, 0.3333, 0.204], ["Ga", 0.3333, 0.6667, 0.204], ["Ga", 0.3333, 0.1667, 0.204], ["Ga", 0.5, 0.5, 0.204], ["Ga", 0.6667, 0.8333, 0.204], ["Ga", 0.5, 0.0, 0.204], ["Ga", 0.6667, 0.3333, 0.204], ["Ga", 0.8333, 0.6667, 0.204], ["Ga", 0.8333, 0.1667, 0.204], ["N", 0.1667, 0.6667, 0.2165], ["N", 0.3333, 1.0, 0.2165], ["N", 0.1667, 0.1667, 0.2165], ["N", 0.3333, 0.5, 0.2165], ["N", 0.5, 0.8333, 0.2165], ["N", 0.5, 0.3333, 0.2165], ["N", 0.6667, 0.6667, 0.2165], ["N", 0.8333, 1.0, 0.2165], ["N", 0.6667, 0.1667, 0.2165], ["N", 0.8333, 0.5, 0.2165], ["N", 0.0, 0.8333, 0.2165], ["N", 1.0, 0.3333, 0.2165], ["H", 0.3333, 1.0, 0.2366], ["H", 0.1667, 0.1667, 0.2366], ["H", 0.3333, 0.5, 0.2366], ["H", 0.5, 0.8333, 0.2366], ["H", 0.6667, 0.6667, 0.2366], ["H", 0.6667, 0.1667, 0.2366], ["H", 0.8333, 0.5, 0.2366], ["H", 0.0, 0.8333, 0.2366], ["H", 1.0, 0.3333, 0.2366], ["O", 0.1065, 0.5107, 0.7384], ["O", 0.9982, 0.4851, 0.8045], ["Ba", 0.9119, 0.0225, 0.7899], ["Ba", 0.5306, 0.1808, 0.6181], ["O", 0.6689, 0.72, 0.7008], ["Ba", 0.8046, 0.5839, 0.8428], ["O", 0.838, 0.7055, 0.9641], ["Ti", 0.8174, 0.3513, 0.7936], ["O", 0.9308, 0.7867, 0.8044], ["O", 0.5446, 0.5232, 0.8328], ["Ti", 0.8718, 0.1785, 0.6225], ["Ti", 0.4971, 0.6116, 0.6895], ["O", 0.3218, 0.7995, 0.7512], ["O", 0.8299, 0.2083, 0.5883], ["O", 0.4717, 0.0476, 0.845], ["O", 0.6342, 0.6288, 0.9228], ["O", 0.7134, 0.072, 0.6416], ["O", 0.1488, 0.7921, 0.5875], ["O", 0.7372, 0.7815, 0.6317], ["Ba", 0.4377, 0.2264, 0.8133], ["O", 0.1292, 0.6804, 0.6386], ["O", 0.214, 0.0163, 0.919], ["O", 0.8987, 0.2046, 0.9057], ["O", 0.5336, 0.2151, 0.673], ["O", 0.3413, 0.666, 0.8827], ["Ba", 0.45, 0.9362, 0.6773], ["O", 0.2294, 0.3764, 0.898], ["Ba", 0.8215, 0.9356, 0.6712], ["Ba", 0.6964, 0.6126, 0.7497], ["Ti", 0.1309, 0.451, 0.8195], ["O", 0.3145, 0.5772, 0.8081], ["O", 0.9375, 0.8138, 0.9199], ["O", 0.4915, 0.9983, 0.5869], ["Ba", 0.4548, 0.887, 0.8066], ["O", 0.0343, 0.0929, 0.7433], ["O", 0.0234, 0.0015, 0.5858], ["O", 0.4583, 0.0777, 0.7738], ["Ba", 0.2223, 0.5047, 0.6319], ["Ba", 0.78, 0.2736, 0.7314], ["O", 0.6088, 0.0711, 0.912], ["O", 0.7188, 0.4732, 0.6458], ["Ti", 0.3982, 0.9931, 0.7438], ["Ti", 0.0735, 0.9701, 0.7275], ["O", 0.542, 0.0427, 0.7218], ["Ba", 0.061, 0.6876, 0.7735], ["Ba", 0.1116, 0.3467, 0.9432], ["O", 0.9828, 0.0992, 0.6276], ["O", 0.0576, 0.8912, 0.8572], ["Ba", 0.7098, 0.2189, 0.8686], ["Ti", 0.1799, 0.5025, 0.8863], ["Ba", 0.0189, 0.0453, 0.891], ["Ti", 0.757, 0.7765, 0.9394], ["Ti", 0.6305, 0.4004, 0.6768], ["Ti", 0.7665, 0.088, 0.9271], ["Ba", 0.8416, 0.5284, 0.9266], ["Ba", 0.5662, 0.5281, 0.6156], ["Ba", 0.9824, 0.6896, 0.6839], ["O", 0.3122, 0.1764, 0.5871], ["Ti", 0.1647, 0.1832, 0.6047], ["O", 0.483, 0.442, 0.679], ["Ba", 0.5388, 0.8447, 0.6147], ["O", 0.0022, 0.8408, 0.6309], ["O", 0.753, 0.464, 0.7036], ["O", 0.3302, 0.3287, 0.9777], ["Ti", 0.2597, 0.6546, 0.7258], ["O", 0.1499, 0.8149, 0.9629], ["O", 0.6891, 0.4271, 0.8836], ["O", 0.7772, 0.932, 0.9183], ["O", 0.8443, 0.1699, 0.9605], ["O", 0.3664, 0.6295, 0.5882], ["O", 0.2235, 0.7287, 0.6982], ["Ba", 0.2732, 0.1587, 0.6731], ["O", 0.7919, 0.446, 0.7669], ["O", 0.4642, 0.4579, 0.7783], ["O", 0.1609, 0.0679, 0.8074], ["O", 0.0416, 0.9617, 0.6922], ["O", 0.266, 0.0316, 0.7281], ["O", 0.8024, 0.1967, 0.7789], ["O", 0.0846, 0.5276, 0.9117], ["O", 0.6759, 0.3601, 0.9628], ["O", 0.7273, 0.8627, 0.5848], ["O", 0.8274, 0.6856, 0.5878], ["Ti", 0.8681, 0.848, 0.6061], ["O", 0.6165, 0.7512, 0.793], ["Ba", 0.2837, 0.8795, 0.8733], ["Ba", 0.4238, 0.7774, 0.9358], ["O", 0.9598, 0.3487, 0.6363], ["O", 0.3044, 0.9802, 0.6408], ["O", 0.2712, 0.5844, 0.9671], ["O", 0.1478, 0.3154, 0.5868], ["O", 0.0918, 0.2926, 0.805], ["Ba", 0.4774, 0.1763, 0.9366], ["Ba", 0.2142, 0.3518, 0.7595], ["Ba", 0.4915, 0.5029, 0.8842], ["O", 0.0459, 0.0217, 0.9638], ["O", 0.3776, 0.5816, 0.7178], ["O", 0.9667, 0.7918, 0.7374], ["O", 0.6519, 0.3854, 0.586], ["O", 0.4605, 0.6914, 0.662], ["Ba", 0.8992, 0.5101, 0.6097], ["O", 0.4821, 0.992, 0.9631], ["Ti", 0.0839, 0.9072, 0.943], ["O", 0.6466, 0.8104, 0.9634], ["Ti", 0.093, 0.8981, 0.8221], ["Ti", 0.1609, 0.8378, 0.6228], ["Ti", 0.4896, 0.5816, 0.8042], ["O", 0.2022, 0.8189, 0.8174], ["O", 0.711, 0.3358, 0.8214], ["O", 0.2754, 0.2884, 0.6314], ["O", 0.0846, 0.4373, 0.8539]]}, "definitions": "The barrier for holes is the channel's valence edge less the insulator's, and that for electrons is the insulator's conduction edge less the channel's. By our own rule, the glass's valence edge passes over one filled level for every 20 anions, which in oxides usually puts it 0.2 to 0.7 eV under the highest, and with nitrogen can put it further. Its conduction edge passes over up to as many empty levels that are spread over fewer than ten atoms.", "run_times": ["r²SCAN and HSE06 on the channel's crystal (4 atoms): 11 s on 16 vCPUs (Intel Xeon).", "melt, quench and vibrations of the glass with PET-MAD, 6 runs (96 atoms): 1,860 to 1,978 s each on 4 vCPUs (AMD EPYC).", "r²SCAN relaxation of the glass in the DFT code, 6 runs (96 atoms): 281 to 970 s each on 16 vCPUs (AMD EPYC, Intel Xeon).", "levels of the glass in the DFT code, once with HSE06 and twice with dielectric-dependent PBE0, 6 runs (96 atoms): 340 to 769 s each on 16 vCPUs (AMD EPYC, Intel Xeon).", "melt and quench of the insulator on the channel with PET-MAD, 10 runs (278 atoms): 616 to 1,080 s each on 16 vCPUs (AMD EPYC, Intel Xeon).", "r²SCAN relaxation of the stack in the DFT code, 10 runs (368 atoms): 624 to 1,357 s each on 16 vCPUs (Intel Xeon)."]}